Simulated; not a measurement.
{"formula": "CrCoGaC", "space_group": "P-3m1", "property": "magnetocrystalline anisotropy and orbital moments", "method": {"name": "r²SCAN with spin–orbit coupling, in the projected form, by second variation, summed by tetrahedra", "program": "dft", "known_error": "On 20 ferromagnetic metals in our tests, given their measured structures and orders, it had the measured easy direction for 16 and the anisotropy constant within a factor of two for 10, but another order can reverse its sign. r²SCAN has no unique form for spins that can tilt. On 60 random magnets with small cells, in the DFT code but with smearing, older PAW data and coarser k-meshes, the spin–orbit part in its multicollinear form, which we trust less, differed from the projected form's by a median of 21%, and had the other sign for 6. In the projected form, second variation came within 10% of self-consistent runs for 56 of the 58 of those that had both."}, "notes": ["The anisotropy is for 0 K, and includes the dipolar energy. We haven't tested the orbital moments against measurements.", "An element's sites are numbered as they come in the structure.", "The remaining notes are on the crystal's structure and ground state.", "r²SCAN puts the magnetic metals Cr, Fe and Co too low in energy beside many of their compounds, so one that has been made can seem unstable, most of all where that element is among its competing phases.", "r²SCAN can give a metal moments that are too large, or that the real one lacks, and can choose the wrong order."], "caution": "The crystal's structure or ground state is in some doubt; see the notes after the results.", "structure": {"cell": {"a": 2.863, "c": 12.129}, "sites": [["Cr", "2d", "1/3", "2/3", 0.0894], ["Co", "2d", "1/3", "2/3", 0.4219], ["Ga", "2d", "1/3", "2/3", 0.74], ["C", "1a", 0, 0, 0], ["C", "1b", 0, 0, 0.5]], "relaxed_in": "r²SCAN", "starting_structure": "a calculated one from the Open Quantum Materials Database"}, "values": {"anisotropy_constant_MJ_per_m3": 0.25, "anisotropy_energy_meV_per_magnetic_atom": 0.069, "easy_axis": "[0.50 1 −0.34]", "hard_axis": "a", "direction_is_clear_of_the_k_point_error": true, "orbital_moments_μB": {"spins along [0.50 1 −0.34]": {"Cr": -0.007, "Co": 0.004}, "spins along [0.50 1 0.12]": {"Cr": 0.006, "Co": 0.005}}}, "ground_state": {"method": "r²SCAN", "program": "dft", "energy_above_hull_meV_per_atom": 105, "magnetic_order": "antiferromagnetic"}, "notes_on_the_results": {"notes": ["In the calculated order, spins are opposed in 2/3 of the Cr–Cr pairs at 2.73 Å and in 2/3 at 2.86 Å. The real crystal's pattern can be another.", "Spin–orbit coupling is added to the collinear state by second variation. In r²SCAN the spin moments within atomic spheres are Cr ±1.24, Co ±0.19, C1 ±0.10 μB.", "The easiest direction is [0.50 1 −0.34]. Spins along [0.50 1 0.12] cost 0.069 meV per magnetic atom more, and along a, the hardest, 0.094. The barrier between the first two is K = 0.255 MJ/m³, to within about 0.006 from the k-points and how they are summed. The order has less symmetry than the crystal, and this is for the domain whose spins are reversed by the shortest step along [110] and kept by that along a.", "In meV per magnetic atom, the energy along [0.50 1 0.12] less that along [0.50 1 −0.34] is made of +0.053 from spin–orbit coupling in second variation with smearing, +0.003 from removing the smearing and +0.012 from the dipolar fields between the atoms (without a sample's shape). Half the change in each element's spin–orbit energy is Cr +0.014, Co +0.020, Ga +0.019, C +0.000. That splits what two elements cause together equally between them, and would add up to the first part if second order were exact.", "Orbital moments are means over a site's atoms, projected on orthogonalised (Löwdin) atomic orbitals, in second variation, and positive where parallel to the atom's spin.", "The dipolar part is summed over the spin density of the run without spin–orbit coupling. It leaves out each atom's field on itself, taking an atom to be all the points that lie nearest to it. With touching spheres as the atoms, it would be +0.011 meV per magnetic atom, in place of +0.012.", "In its projected form, r²SCAN sees the spin density only along the direction that is being tested, so a tilt of the spins away from that direction has no exchange field.", "The finest k-mesh has 2,880 points. The directions' energies are summed on it by tetrahedra, which have no smearing but converge more slowly with the k-mesh. The density, the spin and orbital moments and the elements' shares have a Gaussian smearing of 0.1 eV. The PAW data and the cutoff, of 561 eV, are the defaults of the DFT code.", "The remaining notes are on the crystal's structure and ground state.", "In its magnetic order, a distortion strains the crystal by up to 0.5% and shifts atoms by up to 0.04 Å, which is averaged out in the structure that is given."]}, "run_times": {"this_property": ["r²SCAN single point (16 atoms, 360 k-points, spin-polarised): 72 s on 8 vCPUs (Intel Xeon).", "NumPy and SciPy, dipolar sum over the spin density: 8 s on 8 vCPUs (Intel Xeon).", "r²SCAN single point with force-theorem magnetic anisotropy, continued from the converged state (16 atoms, 360 k-points, 2,880-point k-mesh for the non-self-consistent bands, spin-polarised): 18 min on 8 vCPUs (Intel Xeon).", "Together these used 2.6 vCPU-hours."]}}